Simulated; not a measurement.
{"formula": "Ba2Cu2Se2S", "space_group": "C2/m", "property": "relaxed structure and formation energy", "method": {"name": "r²SCAN+rVV10", "program": "dft"}, "notes": ["A learned potential took the relaxation's first steps, and DFT finished it. No distortion of lower symmetry was looked for, except any that an order of spins or orbitals brings, so the crystal may be unstable against one.", "The hull is built from a list of measured and predicted phases of these elements, in the same method. Most of those were relaxed by a learned potential and then loosely by DFT, which in a few left the potential's cell as it was.", "In our tests the cohesive energies of 22 transition metals missed by 0.4 eV per atom on average, and a compound carries its elements' errors in proportion.", "The formation energy is relative to bcc Ba, fcc Cu, trigonal Se and orthorhombic S₈.", "Our list of phases has no other structure of this formula, so none was compared.", "r²SCAN+rVV10 puts Cu's and Ag's filled d levels too high, so such a compound's gap is typically 0.6 to 1.1 eV too narrow, and can close."], "structure": {"cell": {"a": 12.221, "b": 4.159, "c": 7.723, "beta": 121.17}, "sites": [["Ba", "4i", 0.4468, 0, 0.6869], ["Cu", "4i", 0.2122, 0, 0.0725], ["Se", "4i", 0.1839, 0, 0.7218], ["S", "2a", 0, 0, 0]], "relaxed_in": "r²SCAN+rVV10", "before_relaxation": {"source": "a calculated one from the Alexandria database", "space_group": "C2/m", "cell": {"a": 12.39, "b": 4.215, "c": 7.859, "beta": 121.27}, "sites": [["Ba", "4i", 0.4471, 0, 0.6908], ["Cu", "4i", 0.2123, 0, 0.074], ["Se", "4i", 0.1829, 0, 0.7221], ["S", "2a", 0, 0, 0]]}}, "values": {"formation_energy_eV_per_atom": -1.42, "energy_above_hull_meV_per_atom": 59, "cohesive_energy_eV_per_atom": 4.45, "band_gap_eV": 1.25, "gap_is_direct": true, "least_direct_gap_eV": 1.25, "density_g_per_cm3": 5.85, "volume_Å3_per_atom": 23.99, "magnetic_order": "none", "dimensions_of_bonding": 3, "is_polar": false, "nearest_neighbours_Å": {"Cu–S": 2.35, "Cu–Se": 2.52, "Ba–S": 2.99}, "neighbours": {"Ba": "2 S at 2.99 Å (88° apart) and 5 Se (1 at 3.36, 2 at 3.41 and 2 at 3.46 Å)", "Cu": "1 S at 2.35 Å, 3 Se (2 at 2.52 and 1 at 2.55 Å) and 2 Cu at 2.74 Å [CuSSe₃ tetrahedron, angles 103 to 115°]", "Se": "3 Cu (2 at 2.52 and 1 at 2.55 Å) and 5 Ba (1 at 3.36, 2 at 3.41 and 2 at 3.46 Å)", "S": "2 Cu at 2.35 Å (180° apart) and 4 Ba at 2.99 Å"}, "shortest_distances_of_other_pairs_Å": {"Ba–Cu": 3.58, "Ba–Ba": 3.73}, "lowest_mixture_of_other_formulas": [{"formula": "BaCu2SeS", "space_group": "Pnma", "share_of_atoms": 0.714, "formation_energy_eV_per_atom": -1.112, "structure_is_from": "our own calculations"}, {"formula": "BaSe", "space_group": "Fm-3m", "share_of_atoms": 0.286, "formation_energy_eV_per_atom": -2.395, "structure_is_from": "the Materials Project"}], "energy_above_that_mixture_meV_per_atom": 59}, "notes_on_the_results": {"notes": ["Through its 5 Se and 2 S, Ba shares faces with 3 Ba, edges with 5 Ba and 6 Cu, and corners with 6 Ba and 7 Cu. Through its 3 Se and 1 S, Cu shares edges with 6 Ba and 2 Cu, and corners with 7 Ba and 3 Cu (Cu–Se/S–Cu 111 to 180°).", "No moments survive from a start with parallel spins.", "The band gap is direct, at Γ."], "on_the_method": {"known_error": "On compounds with a large volume per atom in our tests, it missed measured formation enthalpies by 0.06 eV per atom and volumes by 1.7% on average. Its competing phases and elements may have used any of our builds. Put on one zero, their energies agreed within 0.13 meV per atom in nine of ten, but about one magnetic run in fifty ended in another state."}}, "run_times": {"relaxation_and_ground_state": ["The learned potential PET-MAD, first guess at the structure, which DFT may not use (7 atoms): 12 s on 4 vCPUs (AMD EPYC).", "r²SCAN+rVV10 single point, 2 runs (7 atoms): 12 s (60 k-points, spin-polarised) and 14 s (225 k-points) on 4 vCPUs (AMD EPYC).", "r²SCAN+rVV10 relaxation (7 atoms, 60 k-points, 6 steps): 15 s on 4 vCPUs (AMD EPYC).", "r²SCAN+rVV10 single point with band energies, 2 runs (7 atoms, 60 k-points): 9 s (bands at 10 k-points) and 18 s (bands at 110 k-points) on 4 vCPUs (AMD EPYC).", "Together these used 5.3 vCPU-minutes."]}}